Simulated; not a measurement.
{"series": "on hydroxylated α-Al₂O₃(0001), with 15.3 bridging OH per nm²: first ZrL₄ binds at O–H and loses L as HL; then the grafted group loses L as HL to another O–H; and in this step the grafted group loses L as HL to another O–H", "what_changes": "the ligand L", "about": "These values are gathered from the members' own records, and the series may have further members that aren't given here. A pair of members is compared in the methods that have both. The methods disagree on it if two put it in opposite orders, each by more than any stated margin, and it's otherwise too close to tell if one is within that margin. Signs are counted likewise. A percentage is null where the mean size is within the margin. Agreement between methods doesn't show that they're right.", "quantities": [{"quantity": "the barrier from the lowest earlier minimum on the surface to the saddle, in eV", "methods_and_checks": ["Plane-wave PAW DFT on slabs in VASP 6.6.1, with no zero-point terms. A learned potential proposed the structures, r²SCAN+rVV10 converged them, and any other method is a single point on those. This sort of step missed our check against measurements. Against 4 measured apparent activation energies, of silanes with silica's OH and of water with Al–CH₃, with zero-point terms added, r²SCAN+rVV10 was off by 0.27 eV on average (31% of their mean size), and too low in 2. On the same structures the error was 0.26 eV (30%) in HSE06-D3(BJ), 0.28 eV (33%) in rev-vdW-DF2, 0.48 eV (56%) in RPBE. Of 5 differences over 0.3 eV between those cases, r²SCAN+rVV10 had the right sign in 3, and was off by 0.45 eV (55%) on average. One reference was measured in supercritical CO₂, and one is our slope through two measured rates. No barrier of a metal precursor, or on a nitride, was checked. As a rough test of energies, one molecule's ligand exchanges in r²SCAN+rVV10 released this share of a whole cycle's measured heat, which includes the film's condensation: 72% for Al₂O₃. These checks, and any counts of repeated searches, are from calculations in our DFT code, another code. On our DFT code's structures for 81 cases, VASP's barriers and energies differed from that code's by a mean 0.016 eV in r²SCAN+rVV10 (1.4% of their mean size), by 0.009 eV or less in HSE06-D3(BJ) and RPBE (under 1%), and by 0.031 eV in rev-vdW-DF2 (3%). In the 38 quickest of 64 cases that were repeated whole, r²SCAN+rVV10's values differed by a median 0.013 eV (1%). But three of those searches ended with another path or site, and had values up to fourfold, or 1.5 eV, apart. RPBE has no dispersion term, so can put a state that dispersion binds, as it does a large adsorbed molecule, far too high. The methods' agreement is therefore also counted without it."], "members": [{"member": "NEtMe", "r²SCAN+rVV10": 0.1, "HSE06-D3(BJ)": 0.11, "rev-vdW-DF2": 0.08, "RPBE": 0.13}, {"member": "NMe₂", "r²SCAN+rVV10": 0.08, "HSE06-D3(BJ)": 0.08, "rev-vdW-DF2": 0.04, "RPBE": 0.09}], "agreement": {"margin": 0.03, "all methods but RPBE": {"on_each_member's_sign": {"agree": 2, "disagree": 0}, "on_each_pair's_order": {"agree": 0, "disagree": 0, "too_close_to_tell": 1}}, "all methods": {"on_each_member's_sign": {"agree": 2, "disagree": 0}, "on_each_pair's_order": {"agree": 0, "disagree": 0, "too_close_to_tell": 1}}, "HSE06-D3(BJ) against r²SCAN+rVV10": {"on_each_member's_sign": {"agree": 2, "disagree": 0}, "on_each_pair's_order": {"agree": 0, "disagree": 0, "too_close_to_tell": 1}, "mean_difference": 0.005, "mean_absolute_difference_as_percent_of_the_mean_size": 5.6, "mean_absolute_difference_in_changes_between_members_as_percent_of_their_mean_size": null}, "rev-vdW-DF2 against r²SCAN+rVV10": {"on_each_member's_sign": {"agree": 2, "disagree": 0}, "on_each_pair's_order": {"agree": 0, "disagree": 0, "too_close_to_tell": 1}, "mean_difference": -0.03, "mean_absolute_difference_as_percent_of_the_mean_size": 33.3, "mean_absolute_difference_in_changes_between_members_as_percent_of_their_mean_size": null}, "RPBE against r²SCAN+rVV10": {"on_each_member's_sign": {"agree": 2, "disagree": 0}, "on_each_pair's_order": {"agree": 0, "disagree": 0, "too_close_to_tell": 1}, "mean_difference": 0.02, "mean_absolute_difference_as_percent_of_the_mean_size": 22.2, "mean_absolute_difference_in_changes_between_members_as_percent_of_their_mean_size": null}}}, {"quantity": "the largest rise on the whole way from the reactants to the products, any desorption included, in eV", "methods_and_checks": ["Plane-wave PAW DFT on slabs in VASP 6.6.1, with no zero-point terms. A learned potential proposed the structures, r²SCAN+rVV10 converged them, and any other method is a single point on those. This sort of step missed our check against measurements. Against 4 measured apparent activation energies, of silanes with silica's OH and of water with Al–CH₃, with zero-point terms added, r²SCAN+rVV10 was off by 0.27 eV on average (31% of their mean size), and too low in 2. On the same structures the error was 0.26 eV (30%) in HSE06-D3(BJ), 0.28 eV (33%) in rev-vdW-DF2, 0.48 eV (56%) in RPBE. Of 5 differences over 0.3 eV between those cases, r²SCAN+rVV10 had the right sign in 3, and was off by 0.45 eV (55%) on average. One reference was measured in supercritical CO₂, and one is our slope through two measured rates. No barrier of a metal precursor, or on a nitride, was checked. As a rough test of energies, one molecule's ligand exchanges in r²SCAN+rVV10 released this share of a whole cycle's measured heat, which includes the film's condensation: 72% for Al₂O₃. These checks, and any counts of repeated searches, are from calculations in our DFT code, another code. On our DFT code's structures for 81 cases, VASP's barriers and energies differed from that code's by a mean 0.016 eV in r²SCAN+rVV10 (1.4% of their mean size), by 0.009 eV or less in HSE06-D3(BJ) and RPBE (under 1%), and by 0.031 eV in rev-vdW-DF2 (3%). In the 38 quickest of 64 cases that were repeated whole, r²SCAN+rVV10's values differed by a median 0.013 eV (1%). But three of those searches ended with another path or site, and had values up to fourfold, or 1.5 eV, apart. RPBE has no dispersion term, so can put a state that dispersion binds, as it does a large adsorbed molecule, far too high. The methods' agreement is therefore also counted without it."], "members": [{"member": "NEtMe", "r²SCAN+rVV10": 0.86, "HSE06-D3(BJ)": 0.81, "rev-vdW-DF2": 0.8, "RPBE": 0.13}, {"member": "NMe₂", "r²SCAN+rVV10": 1.02, "HSE06-D3(BJ)": 0.97, "rev-vdW-DF2": 0.97, "RPBE": 0.09}], "agreement": {"margin": 0.03, "all methods but RPBE": {"on_each_member's_sign": {"agree": 2, "disagree": 0}, "on_each_pair's_order": {"agree": 1, "disagree": 0}}, "all methods": {"on_each_member's_sign": {"agree": 2, "disagree": 0}, "on_each_pair's_order": {"agree": 0, "disagree": 1}}, "HSE06-D3(BJ) against r²SCAN+rVV10": {"on_each_member's_sign": {"agree": 2, "disagree": 0}, "on_each_pair's_order": {"agree": 1, "disagree": 0}, "mean_difference": -0.05, "mean_absolute_difference_as_percent_of_the_mean_size": 5.3, "mean_absolute_difference_in_changes_between_members_as_percent_of_their_mean_size": 0.0}, "rev-vdW-DF2 against r²SCAN+rVV10": {"on_each_member's_sign": {"agree": 2, "disagree": 0}, "on_each_pair's_order": {"agree": 1, "disagree": 0}, "mean_difference": -0.055, "mean_absolute_difference_as_percent_of_the_mean_size": 5.9, "mean_absolute_difference_in_changes_between_members_as_percent_of_their_mean_size": 6.2}, "RPBE against r²SCAN+rVV10": {"on_each_member's_sign": {"agree": 2, "disagree": 0}, "on_each_pair's_order": {"agree": 0, "disagree": 1}, "mean_difference": -0.83, "mean_absolute_difference_as_percent_of_the_mean_size": 88.3, "mean_absolute_difference_in_changes_between_members_as_percent_of_their_mean_size": 125.0}}}, {"quantity": "the reaction energy, in eV", "methods_and_checks": ["Plane-wave PAW DFT on slabs in VASP 6.6.1, with no zero-point terms. A learned potential proposed the structures, r²SCAN+rVV10 converged them, and any other method is a single point on those. This sort of step missed our check against measurements. Against 4 measured apparent activation energies, of silanes with silica's OH and of water with Al–CH₃, with zero-point terms added, r²SCAN+rVV10 was off by 0.27 eV on average (31% of their mean size), and too low in 2. On the same structures the error was 0.26 eV (30%) in HSE06-D3(BJ), 0.28 eV (33%) in rev-vdW-DF2, 0.48 eV (56%) in RPBE. Of 5 differences over 0.3 eV between those cases, r²SCAN+rVV10 had the right sign in 3, and was off by 0.45 eV (55%) on average. One reference was measured in supercritical CO₂, and one is our slope through two measured rates. No barrier of a metal precursor, or on a nitride, was checked. As a rough test of energies, one molecule's ligand exchanges in r²SCAN+rVV10 released this share of a whole cycle's measured heat, which includes the film's condensation: 72% for Al₂O₃. These checks, and any counts of repeated searches, are from calculations in our DFT code, another code. On our DFT code's structures for 81 cases, VASP's barriers and energies differed from that code's by a mean 0.016 eV in r²SCAN+rVV10 (1.4% of their mean size), by 0.009 eV or less in HSE06-D3(BJ) and RPBE (under 1%), and by 0.031 eV in rev-vdW-DF2 (3%). In the 38 quickest of 64 cases that were repeated whole, r²SCAN+rVV10's values differed by a median 0.013 eV (1%). But three of those searches ended with another path or site, and had values up to fourfold, or 1.5 eV, apart. RPBE has no dispersion term, so can put a state that dispersion binds, as it does a large adsorbed molecule, far too high. The methods' agreement is therefore also counted without it."], "members": [{"member": "NEtMe", "r²SCAN+rVV10": 0.14, "HSE06-D3(BJ)": 0.11, "rev-vdW-DF2": 0.09, "RPBE": -1.05}, {"member": "NMe₂", "r²SCAN+rVV10": 0.11, "HSE06-D3(BJ)": 0.06, "rev-vdW-DF2": 0.07, "RPBE": -0.85}], "agreement": {"margin": 0.03, "all methods but RPBE": {"on_each_member's_sign": {"agree": 2, "disagree": 0}, "on_each_pair's_order": {"agree": 0, "disagree": 0, "too_close_to_tell": 1}}, "all methods": {"on_each_member's_sign": {"agree": 0, "disagree": 2}, "on_each_pair's_order": {"agree": 0, "disagree": 1}}, "HSE06-D3(BJ) against r²SCAN+rVV10": {"on_each_member's_sign": {"agree": 2, "disagree": 0}, "on_each_pair's_order": {"agree": 0, "disagree": 0, "too_close_to_tell": 1}, "mean_difference": -0.04, "mean_absolute_difference_as_percent_of_the_mean_size": 32.0, "mean_absolute_difference_in_changes_between_members_as_percent_of_their_mean_size": 66.7}, "rev-vdW-DF2 against r²SCAN+rVV10": {"on_each_member's_sign": {"agree": 2, "disagree": 0}, "on_each_pair's_order": {"agree": 0, "disagree": 0, "too_close_to_tell": 1}, "mean_difference": -0.045, "mean_absolute_difference_as_percent_of_the_mean_size": 36.0, "mean_absolute_difference_in_changes_between_members_as_percent_of_their_mean_size": 33.3}, "RPBE against r²SCAN+rVV10": {"on_each_member's_sign": {"agree": 0, "disagree": 2}, "on_each_pair's_order": {"agree": 0, "disagree": 0, "too_close_to_tell": 1}, "mean_difference": -1.07, "mean_absolute_difference_as_percent_of_the_mean_size": 860.0, "mean_absolute_difference_in_changes_between_members_as_percent_of_their_mean_size": 766.7}}}]}